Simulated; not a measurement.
{"property": "capture of carriers at a defect's level", "host": "Hf₀.₅Zr₀.₅O₂ in hafnia's polar orthorhombic form, with Hf and Zr in alternate (001) planes", "formula": "HfZrO4", "space_group": "Pc", "defect": "La on a site of Hf next to W on a site of Hf", "symbol": "La_Hf–W_Hf", "level": "(-1/-2)", "series": ["Capture at the levels of La_Hf–W_Hf in Hf₀.₅Zr₀.₅O₂ in hafnia's polar orthorhombic form, with Hf and Zr in alternate (001) planes", "Capture at the (-1/-2) level of La_Hf in Hf₀.₅Zr₀.₅O₂ in hafnia's polar orthorhombic form, with Hf and Zr in alternate (001) planes, alone and with a neighbouring defect", "Capture at the (-1/-2) level of W_Hf in Hf₀.₅Zr₀.₅O₂ in hafnia's polar orthorhombic form, with Hf and Zr in alternate (001) planes, alone and with a neighbouring defect"], "method": "Every value is calculated by DFT, and not measured, in our plane-wave PAW DFT code. Each is under its method's name: the screened hybrid HSE06; DD-r²SCAN, which is r²SCAN with a share of 1/ε∞ = 0.205 of unscreened exact exchange; the middle-range hybrid HISS; or plain r²SCAN, whose gap is too narrow. The cell has 144 sites, on r²SCAN's lattice, with one mean-value k-point and smooth cutoffs centred on 510 eV (HSE06 and HISS) and 540 eV (DD-r²SCAN and r²SCAN). Each charge's start came from a search of many sites, shapes and spins in r²SCAN and HSE06, on an earlier build. HSE06 relaxed those starts. To find two states that a downhill path joins, one charge's structure is then given the other charge and relaxed. Each method relaxed both states at those spins, and followed each along the line through the minima, with closed shells kept unpolarised. Lower electronic states were searched for at both minima's structures, and not at the other points. The points take a looser SCF tolerance than the default, which moved a test's energy by under 0.2 meV. Where the carrier leaves its orbital on the defect, the difference of the two curves is extended as a straight line. Levels have Kumagai and Oba's correction (Phys. Rev. B 89, 195205), and count from that method's own band edges. The ions beyond the cell are added, as a second vibration that a point charge displaces, to the relaxation energies, Huang–Rhys factors, light, barriers and cross-sections. Cross-sections follow Alkauskas, Yan and Van de Walle (Phys. Rev. B 90, 075202), on each method's anharmonic curves. All take HSE06's electron–phonon coupling with the bands within 26 meV of the edge, uncorrected for the cell's charge, and a point charge's Sommerfeld factor at HSE06's harmonic mean mass. That analysis is by our own code. There is no spin–orbit coupling, dispersion term, vibrational entropy or narrowing of the gap by vibrations.", "lab_check": {"result": "This kind missed most of the marks that were set before it was compared with measurements. Only its levels passed. The figures are HSE06's, mostly for Si, Ge and GaN, and no gate oxide or silicon nitride was checked.", "levels": "Passed in HSE06 and DD-r²SCAN, and missed in the other two. 55 of 57 were found, and missed by 0.13 eV on average (10% of the gap), and by up to 0.67. DD-r²SCAN's missed by 0.13, HISS's by 0.18 and r²SCAN's by 0.28. Differences within a host missed by 0.14 eV, which is 90% of their mean size, though those over 0.2 eV had the right sign in 93% of pairs. The only three in oxides (Ga₂O₃ and ZnO) were all about 0.4 eV too shallow (34 to 71% of their depth). HSE06's gaps of GaN and AlN are 8% too narrow, and the other hybrids' 5 to 16% too wide. Oxides' gaps may be further off.", "relaxation_energies": "Missed. 20 were too large by 0.17 eV on average (53% of the measured mean), as an offset and not a factor, and the other hybrids' were larger still. In GaN about 0.07 eV of that comes from how the measured ones are defined. Changes within a host were good to 28%, and those over 0.1 eV had the right sign in 96% of pairs. Ten phonon energies were 37% too low, largely as they leave out the ions beyond the cell.", "light": "Missed. All 16 energies were too low, by 0.45 eV on average (17%; DD-r²SCAN's missed by 12% and HISS's by 11%) and by up to 1.3 in ZnO, though changes over 0.2 eV within a host all had the right sign. Ten widths in GaN were within 11% on average, but their order was unreliable.", "cross_sections": "Missed badly. 30 of 44 got a value. The 16 that release under three times their relaxation energy were off by a median factor of 10, and by up to 10⁵. The other 14 were off by a median factor of about 6,000, and by up to 10¹⁰ or more, nearly all too low, as were all 7 at attractive centres.", "barriers": "Missed. The cross-sections' own had a value for only 11, which missed by 0.02 eV on average, or as much as their size. Of the 16 classical barriers on the curves, 8 were under 0.1 eV, and the rest were 0.12 to 2.3 eV. So a high barrier or a small cross-section here doesn't show that the real capture is slow."}, "known_error": "A random sample, of 69 levels of 25 defects, was repeated in HSE06 in a cell about twice as large, at one k-point. In gaps over 2 eV the levels moved by 0.3% of the gap on average, the relaxation energies by 1.5% of their mean and the barriers by 5% of theirs. In narrower gaps those were 1.3%, 7% and 27%, the last mostly in a few cases. Cross-sections typically moved under twofold, but at worst by over 10⁵ (in Ge). By the later, fuller set of those repeats, about one in nine distances between the minima, and one in seven Huang–Rhys factors, moved by 10% or more. Searching 26 crossings in all coordinates changed their barriers by about 20% of their mean, and lowered 5 by over 0.1 eV. In a small cell, VASP's HSE06 repeated 172 sums of the two relaxation energies to 0.3% of their mean in the wider gaps, and to 0.5% in the narrower. In one more it ended in another electronic state, and was 55% higher. A barrier that rests on an extended curve is rough. Searching 61 defects again, with three times the random moves, found a lower state at 7 of their 183 stable charges (4%).", "definitions": "Q is the mass-weighted distance along the straight line from the higher charge's minimum (x = 0) to the lower's (x = 1). A charge's relaxation energy is its energy at the other's structure above its own minimum. Its phonon energy is from the cell's curvature along Q about that minimum, and its Huang–Rhys factor counts the phonons in its relaxation. A barrier on the curves is the least classical energy at which the two states meet, with the carrier at its band's edge. Tunnelling or a crossing off the line can make a real activation energy far lower, and a repulsive centre's field adds to it. Marcus's is (released − λ)²/4λ, for the mean relaxation energy λ, where the two are within twofold. A capture is inverted if it releases more than the final charge's relaxation energy. Light's energies are vertical ones, between the level and that band's edge. They're given where they lie in the gap and both charges keep the carrier on the defect, and don't show that it glows. A width is at half height, for a Gaussian. It takes one vibration along the line for all those in the cell, and so is narrower than they would give wherever soft and stiff ones both take part. A cross-section is for direct capture by many phonons alone, into one final structure, and is the coefficient over √(3kT/m), with the density-of-states mass. It leaves out capture through excited or hydrogen-like states, other vibrations, Auger capture and light, so a real one can be far larger. The carrier is taken to be in its band, though many oxides trap holes by themselves. A host's atom between the sites, with an empty site beside it, has sometimes just swung aside by about 1 Å, with its bonds whole. A small v is a vacancy.", "notes_with_values_in_HSE06_unless_they_name_another_method": ["In this host HSE06 traps a hole with no defect, about 0.35 eV from its band's edge. So a defect binds one only by as much as its level is deeper than that.", "Some of these results are doubtful; see the notes after them."], "band_gap_eV": {"HSE06": 5.62, "DD-r²SCAN": 6.33, "HISS": 6.49, "r²SCAN": 4.47}, "level_above_valence_band_eV": {"HSE06": 4.75, "DD-r²SCAN": 5.08, "HISS": 5.38, "r²SCAN": 4.03}, "distance_between_the_minima_u½Å": {"HSE06": 4.89, "DD-r²SCAN": 4.79, "HISS": 4.58, "r²SCAN": 5.07}, "longest_move_of_an_atom_Å": {"HSE06": 0.38, "DD-r²SCAN": 0.37, "HISS": 0.35, "r²SCAN": 0.39}, "part_of_each_relaxation_energy_from_ions_beyond_the_cell_eV": 0.29, "states": [{"charge": -1, "net_spin_μB": 2, "structure_in_HSE06": "One La lies on a 7-fold site of Hf, with 8 O at 2.23 to 2.97 Å. One W lies on a 7-fold site of Hf, with 7 O at 2.02 to 2.31 Å. Those two atoms are 3.53 Å apart.", "relaxation_energy_eV": {"HSE06": 1.29, "DD-r²SCAN": 1.33, "HISS": 1.36, "r²SCAN": 1.23}, "phonon_energy_meV": {"HSE06": 23, "DD-r²SCAN": 24, "HISS": 25, "r²SCAN": 23}, "Huang_Rhys_factor": {"HSE06": 46.0, "DD-r²SCAN": 47.0, "HISS": 46.0, "r²SCAN": 45.0}}, {"charge": -2, "net_spin_μB": 3, "structure_in_HSE06": "One La lies on a 7-fold site of Hf, with 8 O at 2.23 to 3.00 Å. One W lies 0.35 Å from a 7-fold site of Hf, with 6 O at 2.07 to 2.19 Å. Those two atoms are 3.43 Å apart.", "relaxation_is_a_rough_one_from_an_extended_curve_in": "HSE06 and r²SCAN", "relaxation_energy_eV": {"HSE06": 1.37, "DD-r²SCAN": 1.39, "HISS": 1.51, "r²SCAN": 1.18}, "phonon_energy_meV": {"HSE06": 20, "DD-r²SCAN": 21, "HISS": 22, "r²SCAN": 18}, "Huang_Rhys_factor": {"HSE06": 57.0, "DD-r²SCAN": 56.0, "HISS": 58.0, "r²SCAN": 52.0}}], "electron_capture": {"reaction": "La_Hf–W_Hf(-1) + e⁻ → La_Hf–W_Hf(-2)", "centre": "repulsive", "energy_released_eV": {"HSE06": 0.87, "DD-r²SCAN": 1.25, "HISS": 1.12, "r²SCAN": 0.44}, "barrier_rests_on_an_extended_curve_in": "HSE06, DD-r²SCAN and r²SCAN", "barrier_on_the_curves_eV": {"HSE06": 0.06, "DD-r²SCAN": 0.01, "HISS": 0.03}, "Marcus's_barrier_eV": {"HSE06": 0.04, "DD-r²SCAN": 0.0, "HISS": 0.02, "r²SCAN": 0.12}, "absorbed_light_that_frees_the_carrier_eV": {"HSE06": 2.15, "DD-r²SCAN": 2.58, "HISS": 2.48, "r²SCAN": 1.66}, "direct_multiphonon_cross_section_at_300_K_cm²": {"HSE06": 2.6e-18, "DD-r²SCAN": 1.4e-17, "HISS": 5.2e-18, "r²SCAN": 1.1e-19}, "its_range_among_the_hybrids_in_decades": 0.7, "in_HSE06": {"coupling_eV_per_u½Å": 0.0047, "coupling_taken_at": "La_Hf–W_Hf(-2)", "Sommerfeld_factor_at_300_K": 0.015, "coefficient_at_300_K_cm³_per_s": 2.3e-11, "cross_section_cm²": {"150 K": 3.8e-19, "450 K": 6e-18}, "its_activation_energy_near_300_K_eV": 0.06}}, "hole_capture": {"reaction": "La_Hf–W_Hf(-2) + h⁺ → La_Hf–W_Hf(-1)", "centre": "attractive", "energy_released_eV": {"HSE06": 4.75, "DD-r²SCAN": 5.08, "HISS": 5.38, "r²SCAN": 4.03}, "barrier_rests_on_an_extended_curve_in": "HSE06, DD-r²SCAN, HISS and r²SCAN", "barrier_on_the_curves_eV": {"HSE06": "over 2.5", "DD-r²SCAN": "over 2.5", "HISS": "over 2.5", "r²SCAN": "over 2.5"}, "Marcus's_barrier_eV": {"HSE06": 2.21, "DD-r²SCAN": "over 2.5", "HISS": "over 2.5", "r²SCAN": 1.66}, "emitted_light_eV": {"HSE06": 3.47, "DD-r²SCAN": 3.75, "HISS": 4.01, "r²SCAN": 2.8}, "its_width_at_0_K_eV": {"HSE06": 0.45, "DD-r²SCAN": 0.46, "HISS": 0.47, "r²SCAN": 0.43}, "doubts_on_the_cross_section": "In HSE06 the capture releases over three times its relaxation energy, where one vibration gives far too little, and other routes usually take over. An attractive centre often captures much faster through its hydrogen-like states.", "direct_multiphonon_cross_section_at_300_K_cm²": {"HSE06": "under 1e-24", "DD-r²SCAN": "under 1e-24", "HISS": "under 1e-24", "r²SCAN": "under 1e-24"}, "in_HSE06": {"coupling_eV_per_u½Å": 0.016, "coupling_taken_at": "La_Hf–W_Hf(-2)", "Sommerfeld_factor_at_300_K": 18.0}}, "agreement_between_methods": {"the_level_lies": {"in the gap's upper half": "HSE06, DD-r²SCAN, HISS and r²SCAN"}, "the_lower_barrier_on_the_curves_is": {"the electron's": "HSE06, DD-r²SCAN, HISS and r²SCAN"}, "the_electron's_capture_is": {"not inverted": "HSE06, DD-r²SCAN, HISS and r²SCAN"}, "the_hole's_capture_is": {"inverted": "HSE06, DD-r²SCAN, HISS and r²SCAN"}, "range_of_λ_among_the_hybrids_as_percent_of_its_mean": 8}, "atoms_in_HSE06": {"orbital_that_takes_the_carrier": "By Löwdin's projections at x = 0.5 and one k-point, which can make like atoms differ, it has 66% on W1 (mostly d), and 2% on the half of the atoms that is furthest from the defect.", "bonds_and_near_distances_that_change_most_Å_from_-1_to_-2": ["O8–W1 2.314 → 2.907", "Zr2–O8 2.264 → 2.146", "O3–W1 2.051 → 2.157", "Zr1–O2 2.255 → 2.156", "Hf1–O8 2.104 → 2.012", "O8–Zr4 2.103 → 2.014"], "columns": "atom | place at x = 0, in Å from the defect's middle | move to x = 1, in Å | moments at x = 0 and 1, in μB | Bader charges likewise", "nearest_atoms": ["La1 | 1.26 1.23 -0.01 | -0.03 -0.03 -0.02 | 0.01 0.03 | 2.19 2.18", "W1 | -1.26 -1.23 0.01 | 0.20 -0.11 0.17 | 1.52 2.22 | 2.51 2.07", "O1 | -2.18 -2.86 -0.77 | 0.03 -0.01 -0.02 | 0.06 0.07 | -1.34 -1.36", "O2 | -0.74 -2.29 1.65 | -0.04 0.05 0.37 | 0.03 0.07 | -1.32 -1.33", "O3 | -0.36 0.00 -1.36 | -0.05 -0.04 -0.05 | 0.05 0.06 | -1.33 -1.36", "O4 | -2.68 -0.26 1.21 | 0.03 0.02 -0.03 | 0.04 0.04 | -1.35 -1.37", "O5 | -0.17 0.01 1.34 | 0.06 0.03 0.08 | 0.04 0.06 | -1.34 -1.35", "O6 | 0.44 -2.25 -0.79 | 0.08 -0.04 -0.03 | 0.04 0.07 | -1.34 -1.35", "O7 | 0.38 3.06 -0.92 | 0.01 0.01 0.01 | 0.00 0.00 | -1.36 -1.36", "O8 | -2.88 -0.22 -1.30 | -0.18 0.20 -0.15 | 0.02 0.02 | -1.35 -1.33", "O9 | 3.22 2.26 -0.88 | -0.01 -0.01 0.00 | 0.00 0.00 | -1.36 -1.36", "O10 | 1.96 2.19 2.06 | -0.01 0.00 -0.02 | 0.00 0.00 | -1.35 -1.35", "O11 | 2.52 -0.32 -1.38 | 0.00 -0.01 -0.01 | 0.00 0.00 | -1.39 -1.39", "O12 | 2.68 -0.27 1.32 | 0.01 0.00 -0.01 | 0.00 0.00 | -1.38 -1.38", "Zr1 | 1.04 -1.23 2.53 | 0.01 -0.02 0.05 | 0.02 0.07 | 2.73 2.70", "Hf1 | -3.89 1.14 -0.05 | -0.01 0.02 0.00 | 0.01 0.01 | 2.77 2.77", "Zr2 | -1.61 1.15 -2.58 | -0.02 -0.02 0.01 | 0.01 0.02 | 2.73 2.73", "Zr3 | -1.61 -3.91 2.50 | -0.03 -0.04 0.03 | 0.01 0.05 | 2.73 2.71", "Zr4 | -4.22 -1.21 -2.57 | -0.02 0.02 0.00 | 0.01 0.01 | 2.73 2.73"]}, "curves_in_HSE06": {"columns": "x | Q in u½Å | the cell's energy in eV above its own minimum, of La_Hf–W_Hf(-1) | of La_Hf–W_Hf(-2). Brackets mark a point that the curve leaves out, as one charge's electrons are changing their state there or before it, and a dash one that wasn't obtained.", "points": ["-0.94 | -4.58 | 2.671 | –", "-0.75 | -3.66 | 1.461 | –", "-0.54 | -2.65 | 0.651 | (1.630)", "-0.33 | -1.63 | 0.211 | (1.201)", "0.00 | 0.00 | 0.000 | (0.982)", "0.25 | 1.22 | 0.084 | 0.622", "0.50 | 2.45 | 0.301 | 0.285", "0.75 | 3.67 | 0.613 | 0.072", "1.00 | 4.89 | 0.999 | 0.000", "1.35 | 6.59 | 1.667 | 0.143", "1.71 | 8.38 | (2.596) | 0.603", "2.08 | 10.19 | – | 1.402", "2.47 | 12.09 | – | 2.601"]}, "host_crystal": {"primitive_cell_Å": ["0.0000 5.0511 0.0000", "-0.0077 0.0000 5.0781", "5.2654 0.0000 -0.0080"], "supercell_matrix": [[-2, 1, -1], [1, -2, -1], [-1, -2, 1]], "nearest_image_Å": 12.5, "means_over_directions_in_r²SCAN": {"optical_permittivity": 4.88, "static_permittivity": 23.6, "mean_longitudinal_optical_phonon_meV": 83}, "masses_of_one_band_and_valley_in_HSE06": {"electron": {"density_of_states": 1.8, "harmonic_mean": 1.8}, "hole": {"density_of_states": 2.5, "harmonic_mean": 1.7}}}, "notes_on_the_results": {"notes_with_values_in_HSE06_unless_they_name_another_method": ["This La_Hf–W_Hf(-1) lies 0.04 eV above the lowest that was found at that charge. The level between the two charges' lowest states is at 4.80 eV from the valence band's edge.", "In DD-r²SCAN the carrier changes its orbital on the defect between the minima. The curves keep to one orbital, so barriers beyond that change are less sure."]}, "run_times": ["HSE06 relaxation and search for lower electronic states in our DFT code, 3 runs (144 atoms): 30 to 46 s each on one H100.", "HSE06 in our DFT code: both charges' relaxations, the points of both curves, and the searches for lower electronic states (144 atoms): 337 s on one H100.", "HSE06 relaxation of the perfect supercell, and band edges in the primitive cell, in our DFT code (144 atoms): 24 s on one H200.", "HSE06 electron–phonon couplings with the band edges in our DFT code (144 atoms): 102 s on one H100.", "DD-r²SCAN in our DFT code: both charges' relaxations, the points of both curves, and the searches for lower electronic states (144 atoms): 411 s on one H100.", "DD-r²SCAN relaxation of the perfect supercell, and band edges in the primitive cell, in our DFT code (144 atoms): 24 s on one H200.", "HISS in our DFT code: both charges' relaxations, the points of both curves, and the searches for lower electronic states (144 atoms): 520 s on one H100.", "HISS relaxation of the perfect supercell, and band edges in the primitive cell, in our DFT code (144 atoms): 34 s on one H200.", "r²SCAN in our DFT code: both charges' relaxations, the points of both curves, and the searches for lower electronic states (144 atoms): 1,131 s on 32 vCPUs (Intel Xeon 6975P-C).", "r²SCAN relaxation of the perfect supercell, and band edges in the primitive cell, in our DFT code (144 atoms): 17 s on 32 vCPUs (AMD EPYC)."]}